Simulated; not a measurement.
{"material": "amorphous ZrO₂", "defect": "P in place of O", "method": "These results are calculated by density functional theory, in the hybrid HSE06 unless a key names another functional. The film is modelled by 6 periodic cells, with no surface, which were chosen from 12 for a low energy and a wide gap. First the learned potential PET-MAD-S 1.6 quenched them from the melt at about 70 K/ps, with springs to keep hot anions from pairing. r²SCAN then aged each by keeping whichever of over 100 local disturbances lowered it, and r²SCAN+rVV10 relaxed it to zero stress. Plain r²SCAN then relaxed its atoms once more. Each site is a random O atom of a cell. The film only relaxes about the defect, and isn't melted or annealed with it, so an impurity that was there during growth may be bonded otherwise. Our plane-wave PAW DFT code relaxed each charge at fixed volume and spin, first in r²SCAN (500 eV) from distorted starts and from the neighbouring charges' structures, and then in HSE06 (450 eV) from the best of those, at Γ. Spin–orbit coupling and zero-point motion are left out. Charged cells have Kumagai and Oba's correction, and vertical levels that of Gake et al., both in our own code, with the film's dielectric constants from perturbation theory in r²SCAN, at Γ in one to three of its cells.", "known_error": "In our tests, mostly on vacancies, H and main-group guests in oxides and nitrides, a site's thermodynamic level in HSE06 moved by 0.05 eV in VASP at the same structures (root mean square), by 0.2 in a cell four times as large, and by 0.2 with 60% more starts, which moved a mean of six sites by 0.1. Most hardly moved, and a few by 1 eV or more. Those starts moved HSE06's vertical levels by 0.4 eV, and formation energies in both HSE06 and r²SCAN by 0.2, apart from two sites in Si₃N₄. Where we compared them, HSE06's gaps of such cells lay from about 1.5 eV under measured ones (SiO₂ and AlN) to about 1 over (Nb₂O₅), so whether a level near an edge is in a real film's gap isn't settled.", "check_against_measurements": "In HSE06, eleven vertical levels in amorphous oxides were 0.9 eV from measured absorption, photoemission and detrapping energies (root mean square), which misses our bar of 0.6, though an absorption also has the attraction that these leave out. The error in a change was 1.2 eV, against 2.1 for predicting none. HSE06's thermodynamic levels in two silicate glasses failed against redox potentials in melts: under 80% of pairs were in order, and changes were worse than predicting none. A melt compensates each charge and these cells don't, and the errors follow the defect's charge, by about 1 eV for each unit.", "definitions": "A level is the Fermi level at which two relaxed charges are equal in energy, whatever barrier lies between them. A vertical level keeps the atoms of its first charge, and has no attraction between electron and hole. Each method's edges are its own highest filled and lowest empty levels of the same cell with nothing added. They can be tail states, and they and the film's own traps can lie on the miscoordinated atoms that a fast quench leaves. U is the level at which a charge gains an electron less that at which it loses one. It is given only at sites where every carrier is on or beside the defect, so its mean needn't be the difference of the mean levels. A carrier counts as spread if under about half of it lies in a sphere of 15 atoms' volume. So small a cell can't hold a shallow, hydrogen-like state. A state with no unpaired electron is spin-restricted. Each method has its own state of each charge, which is the lowest that it found, except that one with a spread carrier has to be 0.7 eV lower to count, and one with a carrier trapped elsewhere 0.5 eV. Charges that weren't tried can be lower, as the film itself can trap further carriers. A bond is any contact within 0.45 Å of the covalent radii's sum that no third atom bridges at over 80°. Formation energies have the Fermi level at the method's own valence edge, and exchange atoms with black P and O₂ molecules. They leave out what the glass itself gained, where undoing the defect shows a gain. An atom's spin or share is that in its Voronoi cell.", "charges_tried": ["+1", "0", "−1"], "site": "1 of 6", "place_angstrom": [10.36, 9.97, 7.36], "bonds_of_the_O_that_was_there_in_r2scan": "Zr at 2.04, Zr at 2.07, Zr at 2.08 Å", "the_host_cells_atoms_by_number_of_bonds_in_r2scan": {"O": {"2": 1, "3": 48, "4": 23}, "Zr": {"5": 1, "6": 12, "7": 23}}, "structure_before_relaxing_made_from_the_r2scan_host": {"lattice_angstrom": [[10.781, -0.243, 0.271], [-0.239, 11.402, 0.036], [0.272, 0.034, 10.858]], "positions_angstrom": {"O1": [11.08, 0.84, 10.55], "O2": [0.97, 1.37, 7.25], "O3": [10.12, 6.13, 8.56], "O4": [5.57, 4.63, 1.1], "O5": [1.54, 9.35, 1.35], "O6": [9.0, 8.12, 9.72], "O7": [5.75, 11.24, 7.45], "O8": [2.54, 5.81, 5.42], "O9": [9.94, 6.13, 0.72], "O10": [10.01, 3.56, 1.99], "O11": [0.52, 10.02, 9.43], "O12": [8.1, 4.27, 5.64], "O13": [11.04, 8.69, 3.85], "O14": [5.45, 4.95, 3.89], "O15": [4.99, 7.62, 0.93], "O16": [-0.52, 7.84, 6.15], "O17": [5.62, 1.86, 1.36], "O18": [8.41, 4.07, 10.84], "O19": [6.07, 11.73, 3.92], "O20": [2.15, 5.17, 8.2], "O21": [10.06, 2.67, 4.63], "O22": [7.68, 6.67, 6.72], "O23": [0.89, 3.88, 10.21], "O24": [4.41, 1.62, 6.08], "O25": [2.54, 5.73, 0.32], "O26": [3.29, 10.88, 4.7], "O27": [9.12, -0.2, 4.6], "O28": [1.23, 0.35, 2.14], "O29": [2.76, -0.11, 10.47], "O30": [3.28, 3.02, 0.6], "O31": [5.83, 7.79, 3.59], "O32": [5.27, 1.02, 9.83], "O33": [-0.43, 5.56, 4.37], "O34": [0.93, 6.89, 2.11], "O35": [8.14, 5.87, 2.97], "O36": [4.39, 6.22, 8.71], "O37": [1.71, 8.08, 8.19], "O38": [9.53, 9.22, 1.45], "O39": [6.79, 6.54, 9.44], "O40": [3.18, 8.34, 5.77], "O41": [7.19, 1.91, 5.92], "O42": [7.02, 2.24, 8.62], "O43": [8.09, 4.61, 8.17], "O44": [1.83, 4.36, 2.76], "O45": [7.95, 9.43, 6.35], "O46": [5.34, 3.95, 9.29], "O47": [3.11, 2.7, 8.68], "O48": [8.62, 0.52, 7.54], "O49": [9.14, 12.41, 2.06], "O50": [3.34, 8.42, 10.37], "O51": [5.46, 3.86, 6.73], "O52": [7.6, 7.27, 0.99], "O53": [1.35, 13.51, 4.16], "O54": [4.26, 8.84, 8.1], "O55": [7.71, 1.47, 0.09], "O56": [8.6, 8.17, 4.15], "O57": [2.2, 3.26, 6.22], "O58": [4.01, -0.4, 2.04], "O59": [6.9, -1.09, 1.78], "O60": [2.76, 11.06, 7.49], "O61": [4.19, 2.66, 3.62], "O62": [8.66, 10.75, 9.94], "O63": [9.89, 2.33, 8.91], "O64": [3.8, 6.16, 2.57], "O65": [6.35, 9.64, 9.93], "O66": [5.17, 6.74, 6.21], "O67": [7.3, 2.79, 3.3], "O68": [0.91, -0.24, 4.74], "O69": [3.38, 8.62, 3.16], "O70": [10.54, 3.9, 6.92], "O71": [5.75, 9.67, 5.21], "Zr72": [6.19, 6.28, 2.16], "Zr73": [4.95, 2.17, 7.93], "Zr74": [7.76, 9.18, 0.33], "Zr75": [7.16, 0.15, 9.12], "Zr76": [3.02, 6.83, 7.28], "Zr77": [8.75, 6.02, 10.06], "Zr78": [9.77, 7.43, 2.54], "Zr79": [0.27, 10.77, 0.55], "Zr80": [10.62, 0.96, 3.77], "Zr81": [2.57, 9.82, 9.11], "Zr82": [2.13, -1.22, 3.24], "Zr83": [5.73, 3.05, 4.8], "Zr84": [5.13, 9.99, 3.16], "Zr85": [10.4, 0.12, 8.64], "Zr86": [6.22, 5.5, 7.68], "Zr87": [3.86, 4.08, 2.33], "Zr88": [1.07, 3.33, 8.03], "Zr89": [9.64, 2.4, 0.26], "Zr90": [5.27, 7.92, 9.79], "Zr91": [7.38, -0.11, 5.74], "Zr92": [3.96, 6.89, 4.46], "Zr93": [7.01, 7.96, 5.35], "Zr94": [8.51, 2.8, 7.26], "Zr95": [2.76, 7.63, 1.37], "Zr96": [10.51, 8.19, 8.39], "Zr97": [3.4, 4.5, 9.7], "Zr98": [1.14, 4.1, 4.72], "Zr99": [0.68, 5.1, 1.08], "Zr100": [4.07, 1.07, 11.47], "Zr101": [4.12, 10.05, 6.43], "Zr102": [8.82, 4.11, 3.72], "Zr103": [6.63, 3.13, 10.69], "Zr104": [2.4, 1.22, 5.74], "Zr105": [7.3, 1.0, 2.21], "Zr106": [9.49, 5.68, 6.56], "Zr107": [9.9, 9.42, 5.4], "P108": [10.36, 9.97, 7.36]}}, "gap_in_hse06_ev": 5.28, "gap_in_r2scan_ev": 4.11, "levels": [{"charges": "+1/0", "above_valence_edge_in_hse06_ev": 4.04, "below_conduction_edge_in_hse06_ev": 1.24, "above_valence_edge_in_r2scan_ev": 3.0}, {"charges": "0/−1", "above_valence_edge_in_hse06_ev": 2.91, "below_conduction_edge_in_hse06_ev": 2.37, "above_valence_edge_in_r2scan_ev": 2.08}, {"charges": "+1/−1", "above_valence_edge_in_hse06_ev": 3.48, "below_conduction_edge_in_hse06_ev": 1.8, "above_valence_edge_in_r2scan_ev": 2.54}], "vertical_levels": [{"from_charge": "0", "to_charge": "+1", "above_valence_edge_in_hse06_ev": 1.72, "below_conduction_edge_in_hse06_ev": 3.56}, {"from_charge": "0", "to_charge": "−1", "above_valence_edge_in_hse06_ev": 4.04, "below_conduction_edge_in_hse06_ev": 1.24}, {"from_charge": "−1", "to_charge": "0", "above_valence_edge_in_hse06_ev": 1.9, "below_conduction_edge_in_hse06_ev": 3.38}], "u_by_charge_in_hse06_ev": {"0": -1.13}, "states_in_hse06": [{"charge": "+1", "unpaired_electrons": 0, "carriers": "on or beside the defect", "lowest_of_the_charges_tried_at_fermi_levels": "below 3.48 eV", "formation_energy_in_r2scan_ev": 4.99, "correction_included_in_hse06_ev": 0.19, "bonds_of_the_added_P": "O at 1.69, Zr at 2.53, Zr at 2.74, Zr at 2.94 Å", "new_bonds_between_anions": ["O45–P108 at 1.68 Å"], "other_minima": [{"uncorrected_energy_over_this_in_hse06_ev": 0.52, "unpaired_electrons": 0}], "unpaired_electrons_tried_in_either_method": [0, 2], "starts": {"HSE06": 2, "r²SCAN": 17}, "largest_force_ev_per_angstrom": 0.012, "relaxed_positions_of_atoms_that_moved_over_0.15_angstrom": {"O6": [9.2, 8.16, 10.04], "O7": [5.79, 11.2, 7.3], "O11": [0.49, 10.13, 9.24], "O16": [-0.43, 7.96, 6.19], "O32": [5.17, 0.84, 9.67], "O48": [8.68, 0.68, 7.43], "O49": [9.1, 12.53, 2.19], "O55": [7.78, 1.65, 0.23], "O62": [8.58, 10.87, 10.14], "O65": [6.3, 9.65, 10.11], "O68": [0.95, -0.37, 4.82], "Zr74": [7.74, 9.25, 0.47], "Zr75": [7.11, -0.02, 9.01], "Zr85": [10.3, 0.21, 8.75], "Zr91": [7.38, 0.02, 5.66], "Zr93": [6.97, 7.88, 5.2], "Zr107": [9.97, 9.33, 5.26], "P108": [8.35, 9.38, 7.9]}}, {"charge": "0", "unpaired_electrons": 1, "carriers": "on or beside the defect", "formation_energy_in_r2scan_ev": 7.98, "bonds_of_the_added_P": "Zr at 2.61, Zr at 2.62, Zr at 2.68, Zr at 2.84, Zr at 2.95 Å", "atoms_with_most_spin": [{"atom": "P108", "spin": 0.52}, {"atom": "O68", "spin": 0.16, "from_the_added_atom_angstrom": 2.3, "bonds": "Zr at 2.13, Zr at 2.16, Zr at 2.21, Zr at 2.47 Å"}], "other_minima": [{"uncorrected_energy_over_this_in_hse06_ev": 0.11, "unpaired_electrons": 1}], "unpaired_electrons_tried_in_either_method": [1], "starts": {"HSE06": 2, "r²SCAN": 14}, "largest_force_ev_per_angstrom": 0.022, "relaxed_positions_of_atoms_that_moved_over_0.15_angstrom": {"O2": [1.04, 1.55, 7.35], "O7": [5.9, 11.17, 7.42], "O16": [-0.66, 7.83, 6.22], "O37": [1.75, 7.92, 8.41], "O50": [3.39, 8.58, 10.41], "O60": [3.33, 11.42, 7.81], "Zr96": [10.59, 8.04, 8.43], "P108": [11.63, 10.04, 7.1]}}, {"charge": "−1", "unpaired_electrons": 0, "lowest_of_the_charges_tried_at_fermi_levels": "above 3.48 eV", "formation_energy_in_r2scan_ev": 10.06, "correction_included_in_hse06_ev": -0.01, "bonds_of_the_added_P": "Zr at 2.59, Zr at 2.61, Zr at 2.67, Zr at 2.71, Zr at 2.86, Zr at 3.19 Å", "unpaired_electrons_tried_in_either_method": [0], "starts": {"HSE06": 1, "r²SCAN": 9}, "largest_force_ev_per_angstrom": 0.03, "relaxed_positions_of_atoms_that_moved_over_0.15_angstrom": {"O2": [0.98, 1.54, 7.31], "O7": [5.9, 11.17, 7.43], "O11": [0.47, 9.92, 9.59], "O37": [1.76, 7.83, 8.49], "O50": [3.39, 8.57, 10.43], "O60": [3.35, 11.43, 7.84], "O68": [0.84, -0.18, 4.47], "Zr73": [4.84, 2.04, 7.96], "Zr96": [10.64, 8.05, 8.47], "P108": [11.74, 10.0, 7.16]}}]}